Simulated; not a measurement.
{"formula": "RbZnBe3F9", "space_group": "P-6c2", "property": "piezoelectric response", "method": {"name": "r²SCAN, from the Berry phases and stresses of strained cells, the Born charges and the vibrations at Γ, at 0 K", "program": "dft", "known_error": "In our tests of r²SCAN on three crystals like wurtzite, d₃₃ was 2 to 20% from the measured one, and a soft crystal's coefficients, or those whose electrons' and atoms' parts largely cancel, can be much further off."}, "notes": ["The coefficients are the independent ones of one domain, in Voigt's notation, with x along a and y in the plane of a and b. e is for a held strain, and d for a free crystal. Both change sign in the inverted crystal.", "The remaining notes are on the crystal's structure and ground state.", "The gap of a halide in r²SCAN is typically 25 to 35% too narrow, by our tests."], "caution": "Some of these results are doubtful; see the notes after them.", "values": {"largest_longitudinal_e_C_per_m2": 0.08, "largest_longitudinal_d_pC_per_N": 1.5, "largest_shear_d_pC_per_N": 3.0, "size_of_hydrostatic_d_pC_per_N": 0.0, "largest_longitudinal_g_mV_m_per_N": 39.9, "largest_thickness_coupling_k2_percent": 0.2, "largest_shear_thickness_coupling_k2_percent": 0.6, "largest_clamped_film_e31f_C_per_m2": 0.11, "largest_harvesting_figure_GPa": 0.3, "e_C_per_m2": {"e22": 0.08}, "d_pC_per_N": {"d22": 1.5}, "elastic_constants_GPa": {"C11": 85.4, "C12": 35.7, "C13": 38.8, "C33": 83.6, "C44": 23.2}}, "structure": {"cell": {"a": 6.675, "c": 9.674}, "sites": [["Rb", "2a", 0, 0, 0], ["Zn", "2c", "1/3", "2/3", 0], ["Be", "6k", 0.4561, 0.0559, 0.25], ["F", "6k", 0.4249, 0.2766, 0.25], ["F", "12l", 0.0817, 0.4213, 0.1192]], "relaxed_in": "r²SCAN", "starting_structure": "a calculated one from the Materials Project"}, "ground_state": {"method": "r²SCAN", "program": "dft", "energy_above_hull_meV_per_atom": 0, "magnetic_order": "none"}, "notes_on_the_results": {"notes": ["The longitudinal e is largest in size along the lattice's [1 −1 0], at +0.08 C/m². Of that, +0.03 comes from the electrons with the atoms held, and +0.05 from the atoms' shifts.", "A plate's most nearly longitudinal thickness vibration has a coupling k² of up to 0.2%, with the plate's normal along the lattice's [1 −1 0]. Along it, the static permittivity with the cell held is 4.3, and the stiffness against stretching is 85 GPa. A shear thickness vibration's k² is up to 0.6%, with the normal along a. Its motion is along (x, y, z) = (0.00, 1.00, 0.00), with an e of 0.08 C/m² in size and a stiffness at zero field of 24.9 GPa. The static permittivity along that normal is 4.3.", "In a film that its substrate holds in the plane, the transverse coefficient e₃₁,f, which is the charge on its faces for a stretch in the plane, is up to 0.11 C/m² in size, with the film's normal along the lattice's [1 −1 0]. With that normal, e₃₁,f is −0.11 C/m² for a stretch along (x, y, z) = (0.50, 0.87, 0.00), against −0.03 for one across that. Of the −0.11, −0.04 comes from the electrons with the atoms held, and −0.07 from the atoms' shifts, to which the vibration at 111 cm⁻¹ (79% F and 11% Be, by kinetic energy) gives −0.14. The harvesting figure e₃₁,f²/ε is up to 0.30 GPa, with the normal along the lattice's [1 −1 0], where the film's relative permittivity is 4.3.", "In size, the largest longitudinal d is 1.5 pC/N, along the lattice's [1 −1 0]. The largest voltage coefficient g of a plate with electrodes on its faces, which is d over the free crystal's permittivity, both along its normal, is 39.9 mV m/N, along the lattice's [1 −1 0]. The largest shear coefficient of any cut is 3.0 pC/N in size, with the field along a, and the shear in a plane that contains the field. The crystal isn't polar, so an equal pressure on all sides gives no polarisation.", "No total e here reaches 0.1 C/m², and two programs' values can differ by 0.02 C/m², so e and the figures that follow from it are rough."]}, "run_times": {"this_property": ["r²SCAN DFPT Γ-point phonons, permittivity and Born charges with their ground state (28 atoms, 48 k-points, further k-points of its own for the field's response): 1.8 min on 16 vCPUs (Intel Xeon).", "r²SCAN single point with Berry-phase polarisation, 5 runs (28 atoms, 48 k-points): 29 to 55 s each on 4 vCPUs (Intel Xeon), summing to 3.3 min.", "Together these used 43 vCPU-minutes."]}}